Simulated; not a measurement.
{"formula": "BaSr2Au9", "space_group": "R-3m", "property": "plasma frequency and Fermi velocity", "method": {"name": "r²SCAN", "program": "The DFT code and BoltzTraP2 26.3.1", "known_error": "In our tests on 28 metals, its plasma frequencies missed the measured ones by 13% in the median and were mostly too high, most of all in the magnets Fe and FeSn, at 1.7 and 2.6 times the measured."}, "notes": ["BoltzTraP2 interpolated the bands from 1513 irreducible k-points. The sums over the Fermi surface are at 300 K, without spin–orbit coupling. The plasma frequency is Drude's, unscreened. All electrons are taken to have one mean free path λ, which isn't calculated. Correlations that make electrons heavier are left out."], "values": {"plasma_frequency_eV": 3.78, "rms_fermi_velocity_1e5_m_per_s": 5.23, "resistivity_times_mean_free_path_1e-16_ohm_m2": 20.6, "lowest_plasma_frequency_eV": 3.65, "highest_plasma_frequency_eV": 4.01, "resistivity_times_mean_free_path_along_best_axis_1e-16_ohm_m2": 19.8, "resistivity_times_mean_free_path_along_worst_axis_1e-16_ohm_m2": 21.1}, "structure": {"cell": {"a": 5.775, "c": 28.039}, "sites": [["Ba", "3a", 0, 0, 0], ["Sr", "6c", 0, 0, 0.1426], ["Au", "3b", 0, 0, 0.5], ["Au", "6c", 0, 0, 0.3326], ["Au", "18h", 0.1657, 0.8343, 0.2489]], "relaxed_in": "r²SCAN", "starting_structure": "a calculated one from the Alexandria database"}, "ground_state": {"method": "r²SCAN", "program": "dft", "energy_above_hull_meV_per_atom": 59, "magnetic_order": "none"}, "notes_on_the_results": {"notes": ["The plasma frequency is 3.65 eV in the ab plane and 4.01 along c, with a root mean square of 3.78. On their own k-mesh, these sums have 0.45 states per eV and atom at the Fermi level.", "The resistivity times λ is 21.1 × 10⁻¹⁶ Ω m² in the ab plane and 19.8 along c, with a harmonic mean of 20.6."]}, "run_times": {"this_property": ["r²SCAN single point with band energies (12 atoms, 196 k-points, bands at 35 k-points): 28 s on 4 vCPUs (AMD EPYC).", "r²SCAN single point with band energies, 9 runs (12 atoms, 196 k-points): from 13 s (bands at 98 k-points) to 52 s (bands at 320 k-points) on 16 vCPUs (AMD EPYC), summing to 5.2 min.", "BoltzTraP2, band interpolation and Boltzmann transport, 5 runs (12 atoms, 7 bands): from 5 s (35 irreducible k-points) to 20 s (1,513 irreducible k-points) on 4 vCPUs (AMD EPYC), summing to 46 s.", "Together these used 87 vCPU-minutes."]}}